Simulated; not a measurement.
{"formula": "Gd(SH)2Br", "space_group": "P2_1/m", "property": "magnetic ordering temperature, exchange couplings and magnons", "method": {"name": "r²SCAN+rVV10 fit to collinear orders' energies, with a classical Monte Carlo", "program": "The DFT code and UppASD 6.0.2", "known_error": "Our tests had too few crystals with such spins to give its error."}, "notes": ["These values belong to the calculated collinear order, which may well not be the real one, and another order would have others.", "The couplings are from the energies of collinear orders, with the relaxed crystal held. 15 runs were made, in cells of up to 24 atoms. The k-meshes have 18 to 36 points.", "The Curie–Weiss temperature is much rougher than an ordering temperature, and can have the wrong sign where couplings compete.", "A coupling's neighbours are the number of such pairs that an atom of its first site has, on average.", "With the same couplings, quantum spins S would have mean-field and Curie–Weiss temperatures (S + 1)/S times as large as these classical ones.", "The model leaves out the spins' dipolar energy, which matters where they order at a few kelvin.", "The remaining notes are on the crystal's structure and ground state.", "The gap in r²SCAN+rVV10 is typically 20 to 30% too narrow, by our tests.", "r²SCAN+rVV10 can choose the wrong magnetic order, or give one to a crystal that really has none."], "caution": "Some of these results are doubtful; see the notes after them.", "values": {"curie_temperature_K": 1.8, "mean_field_temperature_K": 4.8, "curie_weiss_temperature_K": 4.8, "model_keeps_the_order": true, "magnon_bandwidth_meV": 0.81, "mean_spins_with_what_they_induce_μB": {"Gd": 7.0}, "chief_couplings": [{"pair": "Gd–Gd", "distance_Å": 3.99, "neighbours": 2, "J_meV": -0.06}, {"pair": "Gd–Gd", "distance_Å": 4.78, "neighbours": 2, "J_meV": 0.31}, {"pair": "Gd–Gd", "distance_Å": 4.86, "neighbours": 2, "J_meV": 0.4}, {"pair": "Gd–Gd", "distance_Å": 7.9, "neighbours": 2, "J_meV": -0.03}]}, "structure": {"cell": {"a": 7.895, "b": 3.991, "c": 7.627, "beta": 103.12}, "sites": [["Gd", "2e", 0.2246, 0.25, 0.371], ["H", "2e", 0.131, 0.25, 0.8387], ["H", "2e", 0.6546, 0.25, 0.2377], ["S", "2e", 0.0432, 0.25, 0.6652], ["S", "2e", 0.6002, 0.25, 0.3926], ["Br", "2e", 0.7283, 0.25, 0.8996]], "relaxed_in": "r²SCAN+rVV10", "starting_structure": "a calculated one, made by putting other elements into a structure from the Materials Project or the Crystallography Open Database and relaxing it with the learned potential PET-OMat"}, "ground_state": {"method": "r²SCAN+rVV10", "program": "dft", "energy_above_hull_meV_per_atom": 0, "magnetic_order": "ferromagnetic", "kind_of_order_is_decided_in_this_method": false}, "notes_on_the_results": {"notes": ["They are fitted to E = −Σ J e·e over pairs of unit vectors, so a positive J favours parallel spins. There are 6 couplings, out to 7.9 Å, which take in those of longer bonds. Of the couplings, 2 are too small to tell from none, and taken as none. The fit has no separate term for 2 bonds within that reach, the shortest at 7.40 Å, so their couplings are either missing or taken in by others. The model lacks a coupling between spins two steps apart along a row of neighbours, at 8.0 Å, which no order in a merely doubled cell can show. The fit misses the energies by 0.03 meV per spin, where those energies span 1.5 meV per spin. So large a misfit could hide weak couplings that matter, so the results are rough.", "All of one atom's couplings add up to: Gd +1.25 meV.", "In the model this order is stable against every small turn, so no spiral, canting or other order lies lower. But the coupling that the model lacks, two steps along a row, can turn such an order into a spiral, and usually lowers the ordering temperature. So a spiral isn't ruled out for the crystal.", "In one direction its order has next to no stiffness, since its layers or chains are hardly coupled or since couplings cancel, and a lone layer or chain of such spins never quite orders. So the Monte Carlo's figure is only an estimate: the temperature at which the order spreads across the finite sample that was simulated, or across one of its layers. Whether and where the real crystal orders would depend on its anisotropy and on quantum fluctuations, which are left out.", "The magnons are from linear spin-wave theory without anisotropy, and some spins twist almost freely, at least in one direction, so no stiffness is given for the long waves.", "The remaining notes are on the crystal's structure and ground state.", "The magnetic order is undecided, since the lowest states are too close to rank with confidence.", "The gap depends on the order: in r²SCAN+rVV10 and on the same k-points, another state, with opposed spins and no net moment, has a gap that is 0.11 eV wider."]}, "run_times": {"this_property": ["r²SCAN+rVV10 single point, 2 runs (12 atoms, 36 k-points, spin-polarised): 13 to 20 s each on 4 vCPUs (Intel Xeon).", "r²SCAN+rVV10 single point, 13 runs (24 atoms, spin-polarised): from 4 s (18 k-points) to 12 s (3×3×3 k-mesh) on 16 vCPUs, summing to 91 s.", "UppASD, classical Heisenberg Monte Carlo temperature scan with the model's ground state and spin waves (2 spins and 8 couplings per cell, supercells of some thousands of spins): 22 s on 16 vCPUs (AMD EPYC).", "Together these used 32 vCPU-minutes."]}}